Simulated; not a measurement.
{"formula": "Ca2MnIr4Ge3", "space_group": "P-4m2", "property": "plasma frequency and Fermi velocity", "method": {"name": "r²SCAN", "program": "The DFT code and BoltzTraP2 26.3.1", "known_error": "In our tests on 28 metals, its plasma frequencies missed the measured ones by 13% in the median and were mostly too high, most of all in the magnets Fe and FeSn, at 1.7 and 2.6 times the measured."}, "notes": ["BoltzTraP2 interpolated the bands from 390 irreducible k-points. The sums over the Fermi surface are at 300 K, without spin–orbit coupling. The plasma frequency is Drude's, unscreened. All electrons are taken to have one mean free path λ, which isn't calculated. Correlations that make electrons heavier are left out.", "These are the figures of the magnetic order that is given, and can change much with that order.", "The remaining notes are on the crystal's structure and ground state.", "A non-collinear magnetic order, of which none was calculated, may be lower.", "r²SCAN can give a metal moments that are too large, or that the real one lacks, and can choose the wrong order."], "structure": {"cell": {"a": 4.166, "c": 10.311}, "sites": [["Ca", "2g", 0, 0.5, 0.2532], ["Mn", "1a", 0, 0, 0], ["Ir", "1c", 0.5, 0.5, 0.5], ["Ir", "1d", 0, 0, 0.5], ["Ir", "2g", 0, 0.5, 0.8663], ["Ge", "1b", 0.5, 0.5, 0], ["Ge", "2g", 0, 0.5, 0.6285]], "relaxed_in": "r²SCAN", "starting_structure": "a calculated one from the Alexandria database"}, "values": {"plasma_frequency_eV": 2.72, "rms_fermi_velocity_1e5_m_per_s": 4.0, "resistivity_times_mean_free_path_1e-16_ohm_m2": 27.8, "lowest_plasma_frequency_eV": 2.64, "highest_plasma_frequency_eV": 2.89, "resistivity_times_mean_free_path_along_best_axis_1e-16_ohm_m2": 25.0, "resistivity_times_mean_free_path_along_worst_axis_1e-16_ohm_m2": 29.4}, "ground_state": {"method": "r²SCAN", "program": "dft", "energy_above_hull_meV_per_atom": 5, "magnetic_order": "antiferromagnetic"}, "notes_on_the_results": {"notes": ["The plasma frequency is 2.64 eV in the ab plane and 2.89 along c, with a root mean square of 2.72. On their own k-mesh, these sums have 0.32 states per eV and atom at the Fermi level.", "The resistivity times λ is 29.4 × 10⁻¹⁶ Ω m² in the ab plane and 25.0 along c, with a harmonic mean of 27.8."]}, "run_times": {"this_property": ["r²SCAN single point with band energies, 7 runs (20 atoms, 294 k-points, spin-polarised): from 49 s (bands at 30 k-points) to 4.2 min (bands at 390 k-points) on 16 vCPUs (AMD EPYC), summing to 20 min.", "BoltzTraP2, band interpolation and Boltzmann transport, 4 runs (20 atoms, 14 bands): from 3 s (30 irreducible k-points) to 6 s (390 irreducible k-points) on 4 vCPUs, summing to 17 s.", "Together these used 5.3 vCPU-hours."]}}